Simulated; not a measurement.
{"formula": "BaBe2Si2O7", "space_group": "Pmn2_1", "property": "point defect", "of": {"defect": "Si vacancy"}, "method": {"name": "HSE06 supercell at one k-point, with the atoms held where r²SCAN left them after a search in PBEsol, and corrected for its size", "program": "VASP 6.6.1, with our DFT code for the band gap and the permittivities, and pydefect 0.10.1 for the correction"}, "notes": ["Charges from +2 to −4 were calculated, in a supercell of 96 atoms whose images lie 9.8 Å apart. There, at one mean-value k-point, away from Γ, VASP relaxed 58 defect structures with PBEsol, and then, with r²SCAN, the best at each charge that the defect held. A relaxation stops, often at its first step in the second functional, once it is predicted to gain under 4 meV more in the first or 8 meV in the second, and that gain is counted. One that runs out of steps may have up to 50 meV left. The size correction (after Kumagai and Oba) uses a static permittivity of 8.7 to 9.5 by axis.", "At a charge of −2 or above, the vacancy's holes can bond the anions around it in many ways. So further starting structures brought those anions together, or moved one towards the empty site. The most promising new structures, if any, were also relaxed in r²SCAN, and count where it finds them clearly lower. A still lower one isn't ruled out.", "Only the nearest neighbours are listed, so longer bonds may be left out.", "The remaining notes are on the crystal's structure and ground state.", "The gap in r²SCAN is typically 20 to 30% too narrow, by our tests."], "caution": "Some of these results are doubtful; see the notes after them.", "structure": {"cell": {"a": 11.648, "b": 4.918, "c": 4.675}, "sites": [["Ba", "2a", 0, 0.2027, 0], ["Be", "4b", 0.2491, 0.8308, 0.007], ["Si", "4b", 0.1285, 0.675, 0.5209], ["O", "2a", 0, 0.7751, 0.4093], ["O", "4b", 0.133, 0.7302, 0.8603], ["O", "4b", 0.1394, 0.3553, 0.4522], ["O", "4b", 0.2231, 0.8663, 0.3579]], "relaxed_in": "r²SCAN", "starting_structure": "a measured one from the Crystallography Open Database"}, "values": {"host_band_gap_eV": 7.64, "stable_charges": null, "transition_levels": [{"charges": "+2/0", "above_valence_band_eV": 1.92, "below_conduction_band_eV": 5.72}, {"charges": "0/-2", "above_valence_band_eV": 3.18, "below_conduction_band_eV": 4.46}, {"charges": "-2/-4", "above_valence_band_eV": null, "below_conduction_band_eV": null}]}, "ground_state": {"method": "r²SCAN", "program": "our DFT code", "energy_above_hull_meV_per_atom": 0, "magnetic_order": "none"}, "notes_on_the_results": {"notes": ["VASP then ran HSE06 on seven of the defect's structures and on the perfect cell, with the atoms held. Those are the states that were stable in r²SCAN or might become so, and the hybrid hasn't tested any other charge. The valence-band top is the perfect cell's highest level, moved by r²SCAN's step from its k-point to the true top, and the gap of 7.6 eV is HSE06's by our DFT code.", "A hybrid can put a charge's structures and spins in another order than r²SCAN does, and tends to favour bonds between anions. So any other one that r²SCAN had relaxed was to be repeated too, if by r²SCAN's differences of energy it would come within 0.2 eV of being stable in HSE06, or within 0.8 eV where it has more such bonds than r²SCAN's choice. None came so near.", "The level (+2/0) lies 1.92 eV above the valence-band top and 5.72 eV below the conduction-band bottom. It takes more than one electron at once, but there the charge +1 lies 0.02 eV higher, so near that a negative U isn't shown. (0/−2) lies 3.18 eV above the valence-band top and 4.46 eV below the conduction-band bottom. It takes more than one electron at once (negative U), and there the charge −1 lies 0.18 eV higher.", "At a charge of −4, its 4 nearest O (at first 1.61 to 1.66 Å away) move by 0.3 to 0.9 Å outwards. At a charge of −2, its 4 nearest O (at first 1.61 to 1.66 Å away) move by up to 0.4 Å outwards and 0.2 Å inwards, and two O have formed a bond of 1.50 Å. At a charge of 0, one O atom nearby moves 1.5 Å, into the empty site, and then has 2 O at 1.42 to 1.51 Å. At a charge of +2, one O atom nearby moves 1.5 Å, into the empty site, and then has 2 O at 1.39 to 1.44 Å, while one other O atom moves 1.2 Å towards the site, and 4 atoms have between them formed 3 O–O bonds of 1.39 to 1.48 Å.", "At a charge of +1, HSE06 leaves a force of 1.0 eV/Å, net of any in the perfect cell, on an atom of a localised state that misses being stable by 0.02 eV, so that state might gain up to some tenths of an eV by relaxing.", "The study in r²SCAN has these doubts, which the hybrid hasn't tested. With the Fermi level at the conduction-band bottom, Be on Si's site and a distant vacancy of Be together cost 3.6 eV less, so there this vacancy may turn into such a pair.", "HSE06 often makes so wide a gap too narrow, by a few tenths of an eV or, in the widest, by over 2 eV, so levels may lie further from one edge or both than is given, and one just inside the true gap may be missed.", "Separate calculations, on this crystal or similar ones, suggest that, at a charge of −3 or −4, the vacancy may have a lower structure than this search found, in which an atom of another element has left its own site for the empty one. So the values that this is estimated to change most aren't given, and others may be off by some tenths of an eV. The other values and notes are for the structures that were found, which may persist behind a barrier that wasn't calculated."], "on_the_method": {"known_error": "This sort of defect wasn't checked systematically, but donors' levels deeper than 0.1 eV were 0.3 eV from measured ones on average, and anion vacancies' 0.5 eV."}}, "run_times": {"this_property": ["Our DFT code, r²SCAN single point (24 atoms, 32 k-points): 13 s on 4 vCPUs (AMD EPYC).", "Our DFT code, HSE06 single point with band energies (24 atoms, 18 k-points, bands at 2 k-points): 61 s on 16 vCPUs (AMD EPYC).", "Our DFT code, r²SCAN single point with band energies (24 atoms, 72 k-points, bands at 4 k-points): 24 s on 4 vCPUs (AMD EPYC).", "Our DFT code, r²SCAN DFPT Γ-point phonons, permittivity and Born charges with their ground state (24 atoms, 32 k-points, further k-points of its own for the field's response): 42 s on 16 vCPUs (AMD EPYC).", "pydefect, finite-size charge corrections, 55 runs: 2 to 4 s each on 4 vCPUs, summing to 2.3 min.", "Its runs, timed or not, include those on the perfect crystal, and the semilocal search for the defect's structures."]}}